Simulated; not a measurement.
{"formula": "HgRhPuO6", "space_group": "P-31c", "property": "electric field gradients and quadrupole couplings", "method": {"name": "r²SCAN", "program": "dft", "known_error": "These runs use the DFT code's usual PAW data, as the ground state did."}, "notes": ["The gradients are for atoms at rest. Vzz is the tensor's principal value of largest size. A coupling is the size of eQVzz/h, for the isotope's tabulated quadrupole moment Q (Stone, IAEA, INDC(NDS)-0833, 2021).", "Spin–orbit coupling is left out, which can move the gradients at and beside Hg and Pu. In our tests it moved some heavy elements' by next to nothing, and Bi's in Bi₂Se₃ by over half.", "We haven't compared a gradient at Hg with measurement, so the known error doesn't cover it.", "The gradients are those of the magnetic state, whose order, uneven filling of the orbitals or slight distortion can give a site a gradient or an asymmetry that the structure's symmetry forbids. Where it makes a site's atoms differ, the largest is given. An NQR line leaves out the hyperfine field of that order, which would split it.", "The remaining notes are on the crystal's structure and ground state.", "A partly filled 5f shell has several states in r²SCAN, and a calculation can end in one that is up to 0.1 eV per atom above the lowest, with another gap and another ranking of the magnetic orders.", "r²SCAN puts the filled 5f levels of plutonium too high and the empty ones too low, so the real gap may be much wider than r²SCAN's, as it was by 1.5 to 2 eV in our tests of three dioxides.", "The ground state's two gaps alone don't show whether spin–orbit coupling has inverted the bands.", "With spin–orbit coupling a gap in r²SCAN is usually too narrow, unless the bands are inverted, so it needn't be nearer the real one than the gap without.", "r²SCAN can choose the wrong magnetic order, or give one to a crystal that really has none."], "caution": "The crystal's structure or ground state is in some doubt; see the notes after the results.", "values": {"sites": {"Hg": {"Vzz_1e21_V_per_m2": -7.34, "asymmetry": 0.0, "Vzz_axis": "along c", "isotope": "201Hg", "quadrupole_coupling_size_MHz": 68.7, "highest_NQR_line_MHz": 34.3}, "Rh": {"Vzz_1e21_V_per_m2": -2.99, "asymmetry": 0.0}, "Pu": {"Vzz_1e21_V_per_m2": null}, "O": {"Vzz_1e21_V_per_m2": -7.72, "asymmetry": 0.52, "isotope": "17O", "quadrupole_coupling_size_MHz": 4.78, "highest_NQR_line_MHz": 1.37}}}, "structure": {"cell": {"a": 5.21, "c": 10.219}, "sites": [["Hg", "2b", 0, 0, 0], ["Rh", "2c", "1/3", "2/3", 0.25], ["Pu", "2d", "2/3", "1/3", 0.25], ["O", "12i", 0.0029, 0.3558, 0.1405]], "relaxed_in": "r²SCAN", "starting_structure": "a calculated one from the Alexandria database"}, "ground_state": {"method": "r²SCAN", "program": "dft", "energy_above_hull_meV_per_atom": 121, "magnetic_order": "antiferromagnetic"}, "notes_on_the_results": {"notes": ["In 10²¹ V/m², Vzz comes out as +11.5 (asymmetry 0.00) at Pu. That isn't given as a value, since the f shell may be partly filled, and this calculation can't be relied on for which of its orbitals are filled.", "The remaining notes are on the crystal's structure and ground state.", "The ground state's moments on plutonium are the spins alone, without the orbital moments that spin–orbit coupling brings. The real moments on plutonium, and their order, may be quite different, or they may vanish."]}, "run_times": {"this_property": ["r²SCAN single point with electric field gradients (18 atoms, 196 k-points, spin-polarised): 70 s on 4 vCPUs (Intel Xeon)."]}}